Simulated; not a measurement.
{"formula": "La3MoO6", "space_group": "R-3", "property": "electronic permittivity and Born charges", "method": {"name": "HSE06 perturbation theory, with the ions held, on the structure from r²SCAN+U (U = 2.7 eV on Mo), in its magnetic order and averaged over that order's domains", "program": "dft", "known_error": "In our tests of HSE06 on 15 magnetic insulators, beside four in which it gave no value or didn't finish, the electronic permittivity was typically 6% from the measured one, and no crystal's mean error was much over 10%, except in two compounds of Eu, whose values were 20 and 51% too high, but no tested crystal had a moment on a 4d or 5d metal."}, "notes": ["The indices and the reflectance, at normal incidence, hold well below the gap and above the vibrations, and the polarisability is by Clausius and Mossotti's relation. A single permittivity is a mean over directions, and the single index and the reflectance follow from the mean electronic permittivity. The principal indices are listed lowest first, and the birefringence is their spread.", "Tensors have x along a and y in the plane of a and b, and a Born tensor is that of the atom at its site's listed position, with a row for each direction of the field. An element's sites are numbered in the structure's order.", "The structure's stability wasn't tested in HSE06.", "The remaining notes are on the crystal's structure and ground state.", "The gap in r²SCAN+U may be too narrow, but a U on Mo or W can also open a gap in a crystal that is really a metal.", "r²SCAN+U can choose the wrong magnetic order, or give one to a crystal that really has none."], "caution": "The crystal's structure or ground state is in some doubt; see the notes after the results.", "structure": {"cell": {"a": 10.1, "c": 11.221}, "sites": [["La", "18f", 0.0417, 0.2668, 0.2], ["Mo", "3a", 0, 0, 0], ["Mo", "3b", 0, 0, 0.5], ["O", "18f", 0.0279, 0.1851, 0.888], ["O", "18f", 0.0325, 0.2049, 0.405]], "relaxed_in": "r²SCAN+U (U = 2.7 eV on Mo)", "starting_structure": "a calculated one from the Alexandria database"}, "values": {"electronic_permittivity": 4.16, "refractive_index": 2.04, "principal_refractive_indices": [2.013, 2.053, 2.053], "birefringence": 0.04, "reflectance_below_the_gap": 0.117, "electronic_polarisability_Å3_per_formula_unit": 20.2, "electronic_permittivity_tensor": [[4.22, 0, 0], [0, 4.22, 0], [0, 0, 4.05]], "born_charges_e": [{"site": "La", "mean": 4.09, "tensor": [[4.16, 0, -0.02], [0, 4.15, 0.17], [-0.16, 0.09, 3.96]]}, {"site": "Mo1", "mean": 2.74, "tensor": [[2.67, 0, 0], [0, 2.67, 0], [0, 0, 2.89]]}, {"site": "Mo2", "mean": 3.13, "tensor": [[3.7, 0.12, 0], [-0.12, 3.7, 0], [0, 0, 1.98]]}, {"site": "O1", "mean": -2.53, "tensor": [[-2.6, 0.2, -0.25], [0.21, -3.06, 0.53], [-0.3, 0.67, -1.94]]}, {"site": "O2", "mean": -2.53, "tensor": [[-2.18, 0.1, -0.11], [0.14, -2.59, 0.48], [-0.03, 0.5, -2.82]]}]}, "ground_state": {"method": "r²SCAN+U", "program": "dft", "energy_above_hull_meV_per_atom": 45, "magnetic_order": "antiferromagnetic", "kind_of_order_is_decided_in_this_method": false}, "notes_on_the_results": {"notes": ["The remaining notes are on the crystal's structure and ground state.", "The magnetic order is undecided, since the lowest states are too close to rank with confidence."]}, "run_times": {"this_property": ["HSE06 single point (40 atoms, 8 k-points, spin-polarised): 77 s on 16 vCPUs (AMD EPYC).", "HSE06 DFPT permittivity and Born charges with their ground state (40 atoms, 8 k-points, spin-polarised): 69 min on 32 vCPUs (AMD EPYC).", "Together these used 37 vCPU-hours."]}}